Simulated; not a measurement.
{"formula": "Sr2Au2SbAs", "space_group": "P-6m2", "property": "phonon-limited electrical resistivity", "method": {"name": "An attempt at harmonic phonons and their coupling to the electrons by linear response in r²SCAN, without spin–orbit coupling, and then at the Boltzmann equation, whose result our own script scales to the converged plasma energy", "program": "dft", "known_error": "In our tests it gave 0.35 to 1.6 times the measured resistivities of 37 compounds, and typically 0.85 times. Those runs had passed the checks that this one failed."}, "notes": ["Sb and As are ordered here on sites with like surroundings, over which a real sample may mix them at random. The resistivity is the ordered model's. Scattering by disorder is left out, and can far outweigh the phonons', so the disordered alloy's may be many times higher.", "Spin–orbit coupling is left out, which may matter with Au.", "The second relaxation and the linear response have no dispersion forces."], "caution": "Some of these results are doubtful; see the notes after them.", "structure": {"cell": {"a": 4.594, "c": 8.553}, "sites": [["Sr", "2g", 0, 0, 0.2403], ["Au", "1c", "1/3", "2/3", 0], ["Au", "1f", "2/3", "1/3", 0.5], ["Sb", "1d", "1/3", "2/3", 0.5], ["As", "1e", "2/3", "1/3", 0]], "relaxed_in": "r²SCAN+rVV10", "starting_structure": "a calculated one from the Open Quantum Materials Database"}, "values": {"resistivity_300K_microohm_cm": null}, "ground_state": {"method": "r²SCAN+rVV10", "program": "dft", "energy_above_hull_meV_per_atom": 18, "magnetic_order": "none"}, "notes_on_the_results": {"notes": ["No value is given. It is a semimetal or a poor metal, with a plasma energy of 1.5 eV in r²SCAN, whose few carriers depend too much on the functional and the mesh.", "Its Fermi surface has features that are too fine for the mesh. The run's numbers follow all the same. They may be far off.", "The DFT code relaxed the crystal again in r²SCAN, where its volume is 2.0% larger. Linear response gave its harmonic phonons and their coupling to the electrons, on a mesh that stands for a supercell 14 Å wide. The electrons' smearing of 0.4 eV, with which the phonons were calculated, can hide a weak charge-density wave. For the sums over the Fermi surface, the phonons and their coupling were interpolated onto a much denser mesh.", "By the Boltzmann equation, phonons give a perfect crystal 41.8 μΩ cm at 300 K, as the inverse of its mean conductivity. It is 28.3 in the plane of a and b, and 1003 along c.", "Carriers, in r²SCAN: a plasma energy of 1.47 eV, 0.06 states per eV per atom at the Fermi level, and a root mean square speed of 0.60 × 10⁶ m/s. The plasma energy is a root mean square over directions. It is 1.79 in the plane of a and b, and 0.290 along c.", "Scattering: λ = 0.07, and λ_tr = 0.08 with each collision counted by how much it turns the current. Half of λ_tr comes from phonons under 15.0 meV. The lifetime, by Drude's formula, is 53.8 fs.", "In μΩ cm, the resistivity is 1207 λ_tr over the square of the plasma energy in eV, times 0.97 for how fully 300 K excites the phonons, and times 1.01 for the rest: the current favours the states that scatter least, and the bands change within kT of the Fermi level. With only the temperature and the phonons' excitation changed, as in Ziman's formula, it rises by 0.350% per K at 300 K, and falls to 7.86 μΩ cm at 77 K, where that formula errs high. Half of the resistivity at 77 K comes from phonons under 11.2 meV.", "The mean free path, weighted by the current, is 33.3 nm. A square wire 8 nm wide along a, the best of three directions at right angles, would have 97.1 μΩ cm, if its walls scatter every electron diffusely. That isn't converged, so it isn't among the values.", "By Drude's formula, the resistivity is scaled from the plasma energy on the Fermi surface's mesh to the converged one. The mean free path isn't scaled, and its change with the mesh isn't given. With an eighth of the points on the mesh for the Fermi surface, the resistivity comes out 2% higher, and changes by up to 71% along single directions, and the wire's differs by 43%. The density of states on the mesh for the Fermi surface is 26% below the converged one, so λ is probably about as much too low. The figure that is given for the states at the Fermi level is the converged one, and not the mesh's. The phonons' own mesh wasn't refined. At q = (0.5, 0, 0) and q = (0.5, 0, 0.5) in the reciprocal axes of the cell that is given, where a distortion would double the primitive cell, the phonons are merely interpolated, so an instability there could be missed."]}, "run_times": {"this_property": ["r²SCAN single point, 2 runs (6 atoms): 8 s (75 k-points) and 22 s (726 k-points) on 4 vCPUs (Intel Xeon).", "r²SCAN relaxation (6 atoms, 320 k-points, 5 steps): 28 s on 4 vCPUs (Intel Xeon).", "r²SCAN DFPT electron–phonon coupling with its ground state, Boltzmann resistivity and Eliashberg equations (6 atoms, 144 k-points, 18-point q-mesh, 3,888-point fine k- and q-mesh): 38 min on 16 vCPUs (Intel Xeon).", "Together these used 10 vCPU-hours."]}}